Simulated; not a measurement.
{"formula": "C16H13N3S2", "space_group": "P2_1", "property": "refractive index and optical absorption", "method": {"name": "r²SCAN+rVV10 by independent particles, moved to HSE06's gap, without excitons, local fields, phonons or spin–orbit coupling", "program": "dft", "known_error": "In our tests on three crystals of molecules or rare-gas atoms the refractive index was 6 to 9% too high, partly because their relaxed cells are denser than the measured ones."}, "notes": ["Local fields, which are strong in a molecule or a molecular ion, would lower the index most along its bonds, and can halve the birefringence.", "The onsets rest on HSE06's gap, which is too narrow in such crystals, and leave out excitons, which lower a real edge and so take back much of that error, or reverse it. In our two tests, that gap lay 0.3 and 0.4 eV above the measured edge of absorption.", "The remaining notes are on the crystal's structure and ground state.", "In a crystal of molecules, the gap in r²SCAN+rVV10 was typically 35 to 45% narrower than by G₀W₀ in our tests."], "structure": {"cell": {"a": 7.42, "b": 5.811, "c": 16.033, "beta": 98.52}, "sites": [["C", "2a", 0.121, 0.0191, 0.0963], ["C", "2a", 0.1417, 0.7537, 0.6669], ["C", "2a", 0.1583, 0.0645, 0.0156], ["C", "2a", 0.1708, 0.7071, 0.7527], ["C", "2a", 0.1944, 0.5877, 0.6126], ["C", "2a", 0.1925, 0.8201, 0.1365], ["C", "2a", 0.2503, 0.5, 0.7841], ["C", "2a", 0.2653, 0.9142, 0.9757], ["C", "2a", 0.2757, 0.3785, 0.6436], ["C", "2a", 0.2843, 0.3232, 0.5081], ["C", "2a", 0.3028, 0.3348, 0.7303], ["C", "2a", 0.3036, 0.6687, 0.0972], ["C", "2a", 0.3092, 0.4818, 0.217], ["C", "2a", 0.3172, 0.2134, 0.4277], ["C", "2a", 0.3389, 0.7169, 0.0158], ["C", "2a", 0.3414, 0.2972, 0.2818], ["H", "2a", 0.0382, 0.1371, 0.1264], ["H", "2a", 0.0809, 0.9148, 0.6432], ["H", "2a", 0.1048, 0.2203, 0.9841], ["H", "2a", 0.1318, 0.8358, 0.7955], ["H", "2a", 0.1994, 0.1054, 0.4037], ["H", "2a", 0.2718, 0.4692, 0.8516], ["H", "2a", 0.2308, 0.1713, 0.2687], ["H", "2a", 0.2975, 0.9552, 0.9137], ["H", "2a", 0.3643, 0.1742, 0.7543], ["H", "2a", 0.4491, 0.4874, 0.3843], ["H", "2a", 0.425, 0.6026, 0.9858], ["H", "2a", 0.4343, 0.0965, 0.4417], ["H", "2a", 0.4676, 0.2062, 0.2743], ["N", "2a", 0.3258, 0.234, 0.5825], ["N", "2a", 0.3358, 0.3895, 0.3655], ["N", "2a", 0.3686, 0.4807, 0.1451], ["S", "2a", 0.1697, 0.7146, 0.2356], ["S", "2a", 0.1814, 0.596, 0.5038]], "relaxed_in": "r²SCAN+rVV10", "starting_structure": "a measured one from the Crystallography Open Database"}, "values": {"refractive_index_at_long_wavelengths": 1.9, "electronic_permittivity": 3.59, "refractive_index_at_589_nm": 1.96, "refractive_index_at_589_nm_by_polarisation": {"nearly perpendicular to the bc plane": 1.71, "along b": 1.97, "at 5° from c": 2.17}, "birefringence_at_long_wavelengths": 0.396, "birefringence_at_589_nm": 0.455, "abbe_number": 19, "onset_of_direct_absorption_at_1_per_μm_eV": 4.17, "onset_above_band_gap_eV": 0.21, "onset_of_direct_absorption_at_10_per_μm_eV": 4.38, "direct_absorption_at_589_nm_per_μm": 0, "efficiency_of_an_ideal_solar_cell_0.5_μm_thick_by_direct_absorption_percent": 0.0}, "ground_state": {"method": "r²SCAN+rVV10", "program": "dft", "energy_above_hull_meV_per_atom": 204, "magnetic_order": "none"}, "notes_on_the_results": {"notes": ["Every transition is moved up by 0.73 eV, which makes the least direct gap 3.96 eV, as in HSE06. That is also its band gap.", "The transition across r²SCAN+rVV10's least direct gap, at Γ, is weak: its Kane energy 2|p|²/m is 0.12 eV, as a mean over polarisations. The first transition at that point whose mean Kane energy is 1 eV or more lies 0.67 eV higher.", "Some polarisation reaches 1 per μm at 4.00 eV, and at 4.24 eV all of them do, a spread of 0.24 eV. The first polarisation lies perpendicular to the ab plane and the last along b, 90° apart.", "Up to 11 eV, the mean ε₂, smoothed by 0.1 eV, has peaks of 6.1 at 4.8 eV, 2.7 at 7.3 eV and 1.9 at 8.2 eV.", "The remaining notes are on the crystal's structure and ground state.", "Its volume ends 6% smaller than in the measured structure from which it began. The calculation leaves out thermal and zero-point expansion."]}, "run_times": {"this_property": ["HSE06 single point with band energies (68 atoms, 8 k-points, bands at 4 k-points): 94 s on 16 vCPUs (Intel Xeon).", "r²SCAN+rVV10 single point with independent-particle optics (68 atoms, 32 k-points, 16-point k-mesh for the optics, 269 bands, k·p interpolation between the k-points): 55 s on 16 vCPUs (AMD EPYC).", "r²SCAN+rVV10 single point with independent-particle optics (68 atoms, 32 k-points, 1 k-point for the optics, 96 empty bands): 57 s on 16 vCPUs (Intel Xeon).", "Together these used 55 vCPU-minutes."]}}